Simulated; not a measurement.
{"formula": "InTa3S6", "space_group": "P6_3/mcm", "property": "electric field gradients and quadrupole couplings", "method": {"name": "r²SCAN", "program": "dft", "known_error": "In our tests on 74 crystals, 83 quadrupole couplings of various elements lay typically 10% from the measured ones, and within 25% four times in five, though small ones can be far off."}, "notes": ["The gradients are for atoms at rest. Vzz is the tensor's principal value of largest size. A coupling is the size of eQVzz/h, for the isotope's tabulated quadrupole moment Q (Stone, IAEA, INDC(NDS)-0833, 2021). A site's number counts its element's sites in the structure's order.", "Spin–orbit coupling is left out, which can move the gradients at and beside In and Ta. In our tests it moved some heavy elements' by next to nothing, and Bi's in Bi₂Se₃ by over half."], "caution": "Some of these results are doubtful; see the notes after them.", "structure": {"cell": {"a": 5.784, "c": 15.856}, "sites": [["In", "2b", 0, 0, 0], ["Ta", "2a", 0, 0, 0.25], ["Ta", "4c", "1/3", "2/3", 0.25], ["S", "12k", 0.3333, 0, 0.1522]], "relaxed_in": "r²SCAN", "starting_structure": "a guess, made by putting other elements into another crystal's structure, and relaxing or resizing it with learned potentials"}, "values": {"sites": {"In": {"Vzz_1e21_V_per_m2": -4.35, "asymmetry": 0.0, "Vzz_axis": "along c", "isotope": "115In", "quadrupole_coupling_size_MHz": 81.3, "highest_NQR_line_MHz": 13.5}, "Ta1": {"Vzz_1e21_V_per_m2": -13.8, "asymmetry": 0.0, "isotope": "181Ta", "quadrupole_coupling_size_MHz": 1060, "highest_NQR_line_MHz": 227}, "Ta2": {"Vzz_1e21_V_per_m2": -10.0, "asymmetry": 0.0, "isotope": "181Ta", "quadrupole_coupling_size_MHz": 767, "highest_NQR_line_MHz": 164}, "S": {"Vzz_1e21_V_per_m2": -2.11, "asymmetry": 0.38, "isotope": "33S", "quadrupole_coupling_size_MHz": 3.54, "highest_NQR_line_MHz": 1.81}}}, "ground_state": {"method": "r²SCAN", "program": "dft", "energy_above_hull_meV_per_atom": 0, "magnetic_order": "none"}, "notes_on_the_results": {"notes": ["By Löwdin's projections, In's p orbital along the axis of Vzz holds 0.37 electrons, and the two across it 0.26 each on average. These counts move charge from anions to cations, so they compare only between sites with like neighbours, and to about 0.03 electron. In our tests an imbalance of under 0.2 electron followed the gradient poorly.", "At Ta1, Ta2 and S, a coarser mesh of k-points may change the gradient by up to a quarter, or by 0.04 × 10²¹ V/m² where it is small."]}, "run_times": {"this_property": ["r²SCAN single point with electric field gradients, 2 runs (20 atoms): 9 s (324 k-points) and 14 s (484 k-points) on 16 vCPUs (AMD EPYC).", "r²SCAN single point (20 atoms, 324 k-points): 17 s on 16 vCPUs (AMD EPYC).", "Together these used 11 vCPU-minutes."]}}